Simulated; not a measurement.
{"formula": "KPbCr2F9", "space_group": "Pnma", "property": "effective masses", "method": {"name": "r²SCAN+U without spin–orbit coupling or phonons, as the bare bands' conductivity masses, averaged over each edge's carriers at 300 K", "program": "The DFT code and BoltzTraP2 26.3.1"}, "notes": ["A carrier's mass is the harmonic mean over directions.", "The distance to the next band is the least at one k-point, among the states within 0.1 eV of the edge.", "A density-of-states mass is that of one band with both spins which would hold as many carriers.", "Spin–orbit coupling on its heavy atoms can change the masses markedly.", "The moments are held in their order, which a real crystal may have lost at 300 K. Another order, even of nearly the same energy, can halve or double a heavy mass.", "Values are capped at 50 mₑ. A heavier mass is only rough, and the interpolation's noise can make it far too light.", "These masses can depend strongly on the U, and with the same U two codes differed by a quarter in one of our tests. Real carriers in such a crystal may hop as small polarons, which are left out.", "Coordinates of k are in the reciprocal axes of the conventional cell.", "The remaining notes are on the crystal's structure and ground state.", "In our tests on five chlorides and bromides, the gap in r²SCAN with a U was up to 1.5 eV too narrow. We have tested no fluoride, whose gap may be several eV too narrow.", "r²SCAN+U can choose the wrong magnetic order, or give one to a crystal that really has none."], "caution": "Some of these results are doubtful; see the notes after them.", "structure": {"cell": {"a": 9.811, "b": 5.403, "c": 13.956}, "sites": [["K", "4c", 0.2324, 0.25, 0.2026], ["Pb", "4c", 0.4449, 0.25, 0.8902], ["Cr", "4c", 0.0667, 0.25, 0.843], ["Cr", "4c", 0.268, 0.25, 0.4934], ["F", "4c", 0.1486, 0.25, 0.3881], ["F", "4c", 0.2437, 0.25, 0.7899], ["F", "4c", 0.3833, 0.25, 0.606], ["F", "8d", 0.0148, 0.0121, 0.751], ["F", "8d", 0.1207, 0.0018, 0.935], ["F", "8d", 0.1548, 0.0083, 0.5517]], "relaxed_in": "r²SCAN+U (U = 1 eV on Cr)", "starting_structure": "a measured one from the Crystallography Open Database"}, "values": {"electron_mass_mₑ": 4.4, "electron_masses_by_direction_mₑ": {"along b": 3.5, "along a": 4.9, "along c": 5.2}, "electron_density_of_states_mass_mₑ": 3.7, "effective_density_of_conduction_states_at_300_K_per_cm3": 1.8e+20, "conduction_bottom_at": "near k = (0, 0.35, 0)", "distance_to_the_next_conduction_band_of_its_spin_eV": 0.0, "distance_to_the_conduction_bottom_of_the_other_spin_eV": 0.06, "hole_mass_mₑ": 13, "hole_masses_by_direction_mₑ": {"along b": 4.8, "along a": 40, "along c": "over 50"}, "hole_density_of_states_mass_mₑ": 13, "effective_density_of_valence_states_at_300_K_per_cm3": 1.2e+21, "valence_top_at": "zone-boundary point k = (0, 0.5, 0.5)", "distance_to_the_next_valence_band_of_its_spin_eV": 0.0, "distance_to_the_valence_top_of_the_other_spin_eV": 0.02}, "ground_state": {"method": "r²SCAN+U", "program": "dft", "energy_above_hull_meV_per_atom": 0, "magnetic_order": "ferrimagnetic"}, "notes_on_the_results": {"notes": ["Holes, whose edge lies at the zone-boundary point k = (0, 0.5, 0.5): 4.79 mₑ along b, 39.9 along a and 190 along c, with a harmonic mean of 12.5. Their density-of-states mass, that of one band with both spins which would hold as many carriers as all their valleys do, is 12.9 mₑ. Two bands of one spin meet at the edge, to within 5 meV. The other spin's edge lies about 0.02 eV lower.", "The remaining notes are on the crystal's structure and ground state.", "Its opposed Cr moments are equal, as in an antiferromagnet, and it counts as ferrimagnetic only because no symmetry relates their sites."], "on_the_method": {"known_error": "We have no test on magnets or on bands as narrow as its electrons' and holes', whose masses depend strongly on the functional and the U, and whose real carriers often hop as small polarons."}}, "run_times": {"this_property": ["r²SCAN+U single point with band energies, 9 runs (52 atoms, 60 k-points, spin-polarised): from 48 s (bands at 10 k-points) to 5.5 min (bands at 160 k-points) on 16 vCPUs (AMD EPYC), summing to 25 min.", "BoltzTraP2, band interpolation and Boltzmann transport (52 atoms, 40 bands, 262 irreducible k-points): 15 s on 4 vCPUs (AMD EPYC).", "Together these used 6.8 vCPU-hours."]}}